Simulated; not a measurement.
{"formula": "C9H10Br2N2O3", "space_group": "P-1", "property": "spin–orbit splittings at the band edges", "method": {"name": "r²SCAN with spin–orbit coupling", "program": "dft", "known_error": "In our tests on 11 semiconductors with no atom heavier than tellurium, r²SCAN's split-off energies were typically 5% under the measured ones (in Carrier and Wei, arXiv:cond-mat/0403409), while its gaps are usually too narrow, and its spin splittings have had only one test against measurement (Sakano et al., arXiv:1205.3005)."}, "notes": ["The bands, and so the gap, were made self-consistent with spin–orbit coupling, with no atom moved.", "The crystal has an inversion, which with time reversal keeps every level twofold, so no band's spins are split.", "Coordinates of k are in the reciprocal axes of the conventional cell.", "The remaining notes are on the crystal's structure and ground state.", "In a crystal of molecules, the gap in r²SCAN+rVV10 was typically 35 to 45% narrower than by G₀W₀ in our tests."], "structure": {"cell": {"a": 7.628, "b": 9.23, "c": 8.896, "alpha": 105.49, "beta": 106.85, "gamma": 95.17}, "sites": [["C", "2i", 0.0084, 0.1996, 0.3627], ["C", "2i", 0.1714, 0.8707, 0.6261], ["C", "2i", 0.1996, 0.2465, 0.945], ["C", "2i", 0.2586, 0.7615, 0.5208], ["C", "2i", 0.2717, 0.5303, 0.0291], ["C", "2i", 0.3896, 0.65, 0.1604], ["C", "2i", 0.4339, 0.4291, 0.2124], ["C", "2i", 0.4933, 0.5865, 0.2759], ["C", "2i", 0.4961, 0.3125, 0.2874], ["H", "2i", 0.0589, 0.2229, 0.9501], ["H", "2i", 0.1443, 0.9666, 0.5772], ["H", "2i", 0.1911, 0.1476, 0.2552], ["H", "2i", 0.1565, 0.6994, 0.4007], ["H", "2i", 0.192, 0.2461, 0.8206], ["H", "2i", 0.2689, 0.9222, 0.7515], ["H", "2i", 0.2516, 0.5493, 0.5733], ["H", "2i", 0.2753, 0.1595, 0.9778], ["H", "2i", 0.3713, 0.8275, 0.5016], ["H", "2i", 0.403, 0.3528, 0.6062], ["O", "2i", 0.0675, 0.1023, 0.2583], ["O", "2i", 0.0906, 0.3302, 0.4412], ["O", "2i", 0.3974, 0.1836, 0.2491], ["N", "2i", 0.2976, 0.3958, 0.0599], ["N", "2i", 0.3343, 0.6508, 0.5982], ["Br", "2i", 0.1012, 0.543, 0.8387], ["Br", "2i", 0.3952, 0.8573, 0.1806]], "relaxed_in": "r²SCAN+rVV10", "starting_structure": "a measured one from the Crystallography Open Database"}, "values": {"r²SCAN_gap_without_the_coupling_eV": 3.44, "r²SCAN_gap_with_the_coupling_eV": 3.44, "valence_top_at": "Γ", "conduction_bottom_at": "near k = (0.34, 0.04, −0.22)", "valence_spin_splitting_meV": 0, "valence_spin_splitting_coefficient_α_eV_Å": 0, "conduction_spin_splitting_meV": 0, "conduction_spin_splitting_coefficient_α_eV_Å": 0}, "ground_state": {"method": "r²SCAN+rVV10", "program": "dft", "energy_above_hull_meV_per_atom": 271, "magnetic_order": "none"}, "notes_on_the_results": {"notes": ["Without the coupling, neither edge is a threefold level that lies clear of the other bands, so no split-off energy is given.", "The remaining notes are on the crystal's structure and ground state.", "Its volume ends 6% smaller than in the measured structure from which it began. The calculation leaves out thermal and zero-point expansion."]}, "run_times": {"this_property": ["r²SCAN single point, 2 runs (52 atoms): 8 s (18 k-points) and 13 s (80 k-points) on 16 vCPUs (AMD EPYC).", "r²SCAN single point with band energies, 3 runs (52 atoms, 18 k-points): from 9 s (bands at 15 k-points) to 44 s (bands at 107 k-points) on 16 vCPUs, summing to 67 s.", "r²SCAN+SOC single point with band energies (52 atoms, 18 k-points, with a search for the band edges over many further k-points): 32 s on 16 vCPUs (AMD EPYC).", "Together these used 32 vCPU-minutes."]}}